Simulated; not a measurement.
{"material": "amorphous Hf₅₀Al₃₇Ta₁₃ oxide", "nominal_atomic_percent": {"Al": 12.85, "Hf": 17.36, "O": 65.28, "Ta": 4.51}, "how_its_cells_were_made": "The learned potential PET-MAD-S 1.6 cooled 6 melts of about 100 atoms (starting temperature 4100 to 4400 K) at 90 to 96 K/ps, with its pressure corrected to DFT's, to 45% of their starting temperature, and then to 300 K in a few ps. VASP, in r²SCAN+rVV10 without spin, then relaxed each glass's atoms and volume at 0 K. Springs kept the hot anions from pairing. So fast a quench leaves more disorder than a real glass has, and the composition may really crystallise or unmix.", "cell": "Number 6 of 6. One cell's values scatter about the glass's.", "atoms_in_the_cell": {"Al": 12, "Hf": 18, "O": 64, "Ta": 4}, "structure": {"method": "A learned potential's quench, last relaxed in r²SCAN+rVV10 by our DFT code.", "cubic_cell_side_angstrom": 10.561, "positions_angstrom": {"Al": [[2.72, 5.58, 2.3], [3.06, 3.96, 8.48], [5.55, 0.44, 4.16], [4.6, 6.58, 4.98], [8.21, 5.87, 1.21], [1.87, 5.78, 6.48], [6.08, 4.95, 8.17], [4.94, 10.27, 9.75], [8.84, 3.0, 3.25], [5.92, 3.84, 0.02], [10.51, 3.04, 5.55], [0.86, 0.61, 6.5]], "Hf": [[10.27, 5.8, 4.15], [2.46, 9.26, 0.09], [2.92, 3.07, 4.93], [7.42, 5.02, 5.47], [6.08, 7.86, 7.43], [0.19, 4.15, 1.33], [7.1, 0.69, 1.67], [9.57, 8.12, 6.44], [5.46, 3.76, 3.13], [8.03, 9.14, 9.87], [8.45, 0.63, 6.13], [0.65, 1.67, 9.25], [2.97, 2.36, 1.01], [5.55, 7.1, 0.16], [2.24, 0.04, 3.85], [5.36, 2.13, 6.76], [7.47, 8.12, 3.8], [10.22, 0.34, 1.47]], "O": [[8.6, 6.83, 5.17], [6.35, 3.87, 6.76], [3.45, 4.42, 3.45], [9.36, 4.46, 5.54], [2.42, 9.21, 2.14], [5.98, 7.74, 2.38], [10.41, 2.05, 7.19], [2.83, 1.78, 3.02], [1.86, 0.61, 7.93], [6.5, 0.77, 5.62], [0.71, 6.92, 5.52], [6.0, 8.73, 9.25], [5.77, 1.66, 2.85], [4.89, 0.65, 8.11], [6.79, 10.01, 3.26], [8.69, 6.69, 2.76], [7.29, 4.26, 9.27], [4.8, 3.92, 9.08], [2.2, 4.34, 1.08], [7.37, 3.66, 3.89], [3.45, 3.1, 6.96], [10.08, 6.66, 7.74], [0.41, 10.43, 3.17], [9.16, 1.93, 4.86], [6.4, 5.3, 1.01], [6.03, 7.76, 5.21], [4.93, 2.92, 4.85], [5.27, 6.42, 8.85], [3.46, 9.41, 8.95], [3.42, 7.07, 3.75], [9.91, 5.78, 0.22], [9.94, 3.32, 9.63], [1.35, 4.32, 5.54], [2.29, 2.77, 9.54], [10.09, 10.07, 6.82], [3.73, 0.68, 0.23], [4.33, 8.63, 6.7], [4.69, 3.36, 1.21], [8.81, 1.6, 2.19], [6.56, 0.04, 10.46], [7.02, 6.14, 7.16], [0.72, 2.15, 1.0], [9.18, 0.85, 9.82], [5.81, 5.49, 4.27], [4.51, 8.88, 0.64], [8.51, 9.37, 5.06], [7.56, 1.74, 7.76], [7.61, 7.33, 0.16], [10.5, 3.68, 3.41], [8.76, 4.21, 1.75], [4.25, 9.84, 3.72], [7.96, 8.74, 7.68], [7.03, 2.44, 0.32], [3.82, 6.6, 1.33], [0.95, 10.5, 10.45], [1.96, 9.84, 5.77], [0.98, 5.9, 2.6], [3.96, 0.87, 5.65], [1.85, 7.47, 10.08], [8.6, 9.73, 1.25], [1.31, 1.71, 5.15], [3.6, 5.91, 6.2], [9.92, 8.36, 9.69], [1.86, 5.31, 8.22]], "Ta": [[8.24, 2.53, 9.37], [0.25, 6.76, 9.45], [4.16, 8.3, 2.54], [3.42, 10.17, 7.13]]}}, "density": {"method": "The volume that VASP's r²SCAN+rVV10 gave after the learned potential's quench.", "known_error": "It was 4% from the measured density (root mean square) in 45 oxide glasses and dense films.", "g_per_cm3": 7.45}, "thermal_conductivity": {"method": "Calculated by the harmonic theory of Allen and Feldman, in r²SCAN+rVV10 without spin, by our plane-wave PAW DFT code. That relaxed the cell's atoms again at its volume, to 0.003 eV/Å, and found its force constants by perturbation theory, at 500 eV and Γ. They were interpolated to 4×4×4 wavevectors, with the long-ranged forces of the Born charges. A mode's diffusivity sums its couplings to the others by the heat flux, and we gave that sum's delta function a Gaussian's standard deviation of 1.3 meV, which is four spacings of the lower half of the modes. The modes have Bose–Einstein statistics, and the structure is frozen at every temperature. Anharmonicity, the long free paths of sound waves, any electrons' heat and a film's interfaces are left out.", "known_error": "It usually reads low, and it failed its check on films. For about 55 bulk oxide glasses at room temperature, it gave a median 0.8 of the measured value, and 0.65 to 1.1 for eight in ten. About a quarter of those were measured as diffusivities, which we multiplied by our own heat capacities. For 19 oxide and nitride films the median was 0.8 too, but that range was 0.5 to 1.6, and it predicted the changes between one laboratory's films no better than assuming none. In–Zn and In–Ga–Zn oxides read 0.45 to 0.75, and no oxide of Hf or Zr could be checked. Other temperatures are nearly unchecked, and the cold values can be much lower still, as Si₃N₄'s was at 100 K.", "at_300_k_w_per_m_k": 0.783, "along_x_y_and_z_at_300_k_w_per_m_k": [0.825, 0.736, 0.788], "by_temperature_w_per_m_k": {"100 K": 0.354, "150 K": 0.504, "200 K": 0.624, "250 K": 0.715, "300 K": 0.783, "400 K": 0.871, "500 K": 0.921, "600 K": 0.952}}, "dielectric_response": {"method": "Perturbation theory in r²SCAN+rVV10 by our DFT code, on a shifted 2×2×2 mesh, with the ions' part from the harmonic modes at Γ. One soft mode can dominate that part in a cell.", "known_error": "These weren't themselves checked against measurements. In 356 oxide cells both constants were a median 2% above those of a method in VASP, whose static constant erred by about 25% against measured oxides. That one was 1.6 to 1.8 times too high for five of nine films with much La or Zr, and only 0.4 to 0.6 of the four highest measured constants, those of Nb₂O₅, SrTa₂O₆, LaLuO₃ and a bismuth borate.", "electronic_dielectric_constant": 3.87, "static_dielectric_constant": 17.5, "mean_born_charges_e": {"Al": 3.06, "Hf": 4.83, "O": -2.27, "Ta": 5.47}}, "run_times": ["r²SCAN+rVV10 relaxation, perturbation theory with a field and Allen–Feldman sums in our DFT code (98 atoms): 607 s on 16 vCPUs (AMD EPYC)."]}